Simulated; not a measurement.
{"formula": "SiC", "space_group": "F-43m", "property": "the electronic and static permittivities, Born charges and optical vibrations at Γ", "method": {"name": "the dielectric response, starting from the crystal as relaxed in HSEsol", "program": "our DFT code", "run_in": "HSEsol", "as_run": ["Our DFT code calculated the response to a field and the vibrations at Γ by perturbation theory in HSEsol, for the relaxed crystal."], "by_quantity": ["birefringence: HSEsol, of the electrons alone, at long wavelengths; in size", "refractive index: HSEsol, of the electrons alone, at long wavelengths"], "in_general": "Perturbation theory gives the electronic permittivity and, except in most magnets, the Born charges. Where it can't take the ground state's functional, another stands in. Harmonic vibrations give the ions' part. Against measurements, r²SCAN's electronic permittivity was typically 5% off (HSE06's 2%), at worst 31% high or 66% low, and the top frequency 3%. Across 120 crystals, r²SCAN's static permittivity was typically 4% off below 20, and 21% above. Our DFT code gives the electrons' response and force constants. A repeat uses VASP. Our own scripts take slopes where runs give only forces or Berry phases, impose symmetry and sum rules, find the modes, and apply Gonze and Lee's formulas."}, "notes": ["Our DFT code calculated the response to a field and the vibrations at Γ by perturbation theory in HSEsol, for the relaxed crystal."], "values": {"electronic_permittivity": 6.39, "static_permittivity": 9.6, "refractive_index": 2.527, "birefringence": 0, "lowest_optical_vibration_at_Γ_in_cm⁻¹": 818, "highest_vibration_at_Γ_without_the_longitudinal_shift_in_cm⁻¹": 818, "highest_vibration_at_Γ_with_the_longitudinal_shift_in_cm⁻¹": 1003}, "structure": {"cell": {"a": 4.334}, "sites": [["Si", "4a", 0, 0, 0], ["C", "4c", 0.25, 0.25, 0.25]], "relaxed_in": "HSEsol", "starting_structure": "a measured one from the Crystallography Open Database"}, "notes_on_the_results": {"notes": ["Electronic permittivity ε∞, with the ions held: 6.39. Well below the gap and above the vibrations, the mean gives a refractive index of 2.527.", "Born charges in e, as means over directions: Si +2.74, C −2.74.", "Static permittivity, with the ions free and the cell held: 9.61. The ions' part comes from the vibration at 818 cm⁻¹, whose kinetic energy is 70% C and 30% Si.", "Optical vibrations at Γ, without the longitudinal shift, in cm⁻¹: 818* (×3). Those marked * are infrared-active. With the field that a long polar wave brings, the highest frequency in any direction is 1003 cm⁻¹."]}, "run_times": {"this_calculation": ["Our DFT code, HSEsol DFPT Γ-point phonons with their ground state (2 atoms, 432 k-points): 10 s on 16 vCPUs (Intel Xeon).", "Our DFT code, HSEsol single point (2 atoms, 5×5×5 k-mesh): 2 s on 16 vCPUs (Intel Xeon).", "Our DFT code, HSEsol DFPT permittivity and Born charges with their ground state (2 atoms, 5×5×5 k-mesh, 6×6×6 k-mesh for the field's response in a reduced basis, 4×4×4 k-mesh for the exact exchange in that response): 9 s on 16 vCPUs (Intel Xeon).", "Together these used 5.6 vCPU-minutes."]}}